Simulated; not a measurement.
{"formula": "GeS", "space_group": "P6_3mc", "property": "one free layer's structure and bands, and the energy to peel it off the crystal", "method": {"name": "r²SCAN+rVV10", "program": "dft", "known_error": "In our tests its exfoliation energies lay within the wide scatter of measurements for three crystals and 35% under the one measurement for a fourth, the gaps of 11 monolayers were on average a fifth narrower than tunnelling spectra give on a substrate (which itself narrows them), and the ionisation energies of three dichalcogenides were within 0.15 eV of the usual values on a substrate, so that with the narrow gaps their affinities came out 0.4 to 0.6 eV too large, while wide-gap BN's ionisation energy was 1.5 eV too small."}, "notes": ["A layer's two faces differ, and the crystal's layers all point one way, so the free layer's energy includes that of the field across it, which the crystal lacks.", "The layer is polar, so its ionisation energies and affinities are for its lower face and then its upper one, by the heights in its structure.", "The layer's values leave out spin–orbit coupling.", "The layer was relaxed with about 14 Å of vacuum between its images, keeping its symmetry, and wasn't tested for distortions or unstable vibrations. Its cell is converged to about 0.3% by its stress, with any steps made between relaxations in fixed cells.", "The space group and the ground state are the bulk crystal's, as are the sizes of the errors in the later notes, though their warnings about the method hold for the layer too."], "caution": "Some of these results are doubtful; see the notes after them.", "values": {"exfoliation_energy_meV_per_Å2": 16.1, "exfoliation_energy_meV_per_atom": 84, "layer_band_gap_eV": 2.83, "layer_gap_is_direct": false, "layer_least_direct_gap_eV": 3.06, "layer_valence_top_at": "a point 0.5 of the way from Γ to K", "layer_conduction_bottom_at": "a point 0.8 of the way from Γ to M", "layer_ionisation_energy_eV": [6.22, 6.75], "layer_electron_affinity_eV": [3.39, 3.92], "layer_step_in_vacuum_level_eV": 0.53, "layer_magnetic_order": "none", "layer_thickness_between_outermost_nuclei_Å": 1.34, "layer_strain_when_freed_percent": -1.3, "layer_spacing_in_the_crystal_Å": 4.46, "shortest_contact_between_layers_Å": 3.71}, "structure": {"free_layer": {"layer_group_in_its_standard_setting": "p3m1", "cell": {"a": 3.439, "b": 3.439, "gamma": 120.0}, "columns": ["element", "x", "y", "height_Å"], "atoms": [["Ge", 0.3333, 0.6667, -0.672], ["S", 0.0, 0.0, 0.672]], "relaxed_in": "r²SCAN+rVV10"}, "bulk_crystal": {"cell": {"a": 3.485, "c": 8.922}, "sites": [["Ge", "2a", 0, 0, 0], ["S", "2b", "1/3", "2/3", 0.1505]], "relaxed_in": "r²SCAN+rVV10", "starting_structure": "a calculated one from the Alexandria database"}}, "ground_state": {"method": "r²SCAN+rVV10", "program": "dft", "energy_above_hull_meV_per_atom": 85, "magnetic_order": "none"}, "notes_on_the_results": {"notes": ["Where the edges lie is less sure than the gap, since other valleys may come close.", "The layer's gap in HSE06 isn't given, since that is set up only for a layer with a gap of its own whose two faces' vacuum levels differ by under 0.5 eV.", "The shortest contact between the crystal's layers is Ge–S, which may be partly a chemical bond, unlike those in the van der Waals crystals of our tests.", "The remaining notes are on the crystal's structure and ground state.", "Another structure of this formula, a measured one (COD 2107064) in space group Pnma, lies 65 meV per atom below the crystal.", "At its size, the gap in r²SCAN+rVV10 is typically 20 to 40% too narrow, by our tests, and can be under half the real one."]}, "run_times": {"this_property": ["r²SCAN+rVV10 single point, 7 runs: from 5 s (2 atoms, 81 k-points, cell with vacuum) to 16 s (4 atoms, 405 k-points) on 4 vCPUs (AMD EPYC), summing to 63 s.", "r²SCAN+rVV10 relaxation in a fixed cell, 3 runs (2 atoms, 81 k-points, cell with vacuum, 4 steps): 6 to 7 s each on 4 vCPUs (AMD EPYC), summing to 19 s.", "r²SCAN+rVV10 single point with band energies, 3 runs (2 atoms, 49 k-points, cell with vacuum): from 8 s (bands at 30 k-points) to 10 s (bands at 70 k-points) on 4 vCPUs (AMD EPYC), summing to 27 s.", "Together these used 7.3 vCPU-minutes."]}}